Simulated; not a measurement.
{"formula": "LaCu5", "space_group": "P6/mmm", "property": "surface energy and work function", "of": {"face": "(1 0 -1 1)", "terminations": ["half a plane of Cu, with Cu at 0.50 Å and Cu at 1.00 Å beneath it as cut", "half a plane of Cu, with LaCu2 at 1.00 Å beneath it as cut"]}, "method": {"name": "r²SCAN on a slab", "program": "dft", "known_error": "In our r²SCAN tests, work functions were 0.2 eV too low on average and up to 0.7 (37 faces of 16 crystals), and five elements' mean surface energies within 21% of measurement; compounds' are untested."}, "notes": ["The surface stress is rough: in our test on one face of a metal, it went from 0.8 to 1.9 N/m with the mesh and the thickness.", "The cut leaves half of one plane on each side, and a face that ends in a whole plane can have very different values.", "The cut breaks 30.6 Cu–Cu (2.51 to 2.98 Å) and 27.3 La–Cu (2.98 to 3.28 Å) bonds per nm², for the two new faces together.", "The slab's two sides differ, so its energy and stress are their means, and any pair of numbers is in the order of the terminations.", "The slab is bare and stoichiometric. A learned potential (PET-OMat) chose its cut and starting positions, from which r²SCAN relaxed it, with its middle held. A reconstruction may have been missed, and no other thickness was tried."], "caution": "The crystal's structure or ground state is in some doubt; see the notes after the results.", "structure": {"cell": {"a": 5.156, "c": 4.052}, "sites": [["La", "1a", 0, 0, 0], ["Cu", "2c", "1/3", "2/3", 0], ["Cu", "3g", 0.5, 0, 0.5]], "relaxed_in": "r²SCAN", "starting_structure": "a calculated one from the Materials Project", "slab": {"atoms": 60, "thickness_A": 15.0, "surface_cell": {"a": 6.56, "b": 9.81, "gamma": 75.2}}}, "values": {"mean_surface_energy_J_per_m2": 1.37, "work_function_eV": [4.19, 3.13], "mean_tensile_surface_stress_averaged_over_directions_N_per_m": 1.4, "outer_atoms_move_out_from_slab_middle_A": [{"Cu": -0.22}, {"Cu": -0.26}]}, "ground_state": {"method": "r²SCAN", "program": "dft", "energy_above_hull_meV_per_atom": 0, "magnetic_order": "none"}, "notes_on_the_results": {"notes": ["Another cut of this face gives 1.37 J/m², as the mean of its two sides.", "Another cut of this face gives 1.37 J/m².", "The remaining notes are on the crystal's structure and ground state.", "Learned potentials relaxed some other structures of this formula and put them higher, and DFT didn't calculate them, so one may still be lower."]}, "run_times": {"this_property": ["The learned potential PET-OMat, first guess at the structure, which DFT may not use (6 atoms): 8 s on 4 vCPUs (AMD EPYC).", "The learned potential PET-OMat, screening and relaxations of candidate slabs, 3 runs (at most 112 atoms): from 50 s (1 face) to 3.0 min (12 faces) on 16 vCPUs, summing to 4.7 min.", "r²SCAN relaxation in a fixed cell, 5 runs (cell with vacuum, 4 steps): from 19 s (24 atoms, 49 k-points) to 3.8 min (60 atoms, 24 k-points) on 16 vCPUs (AMD EPYC), summing to 8.0 min.", "r²SCAN single point, 6 runs: from 24 s (24 atoms, 121 k-points, cell with vacuum) to 5.9 min (60 atoms, 54 k-points, cell with vacuum) on 16 vCPUs (AMD EPYC), summing to 13 min.", "r²SCAN single point, 3 runs (6 atoms): from 16 s (1,936 k-points) to 56 s (2,310 k-points) on 4 vCPUs (AMD EPYC), summing to 1.8 min.", "Together these used 6.9 vCPU-hours.", "These runs were for 5 cuts of its faces together."]}}